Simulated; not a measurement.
{"formula": "K2BiScTe4", "space_group": "P2/m", "property": "relaxed structure and formation energy", "method": {"name": "r²SCAN+rVV10", "program": "dft"}, "notes": ["A learned potential took the relaxation's first steps, and DFT finished it. No distortion of lower symmetry was looked for, except any that an order of spins or orbitals brings, so the crystal may be unstable against one.", "The values with spin–orbit coupling rest on a further run, with no atom moved. All the others leave it out. In our tests on four compounds of Pb, formation energies lay 0.12 eV per atom below measured enthalpies on average without the coupling, and 0.03 below with it.", "The hull is built from a list of measured and predicted phases of these elements, in the same method. Most of those were relaxed by a learned potential and then loosely by DFT, which in a few left the potential's cell as it was.", "In our tests the cohesive energies of 22 transition metals missed by 0.4 eV per atom on average, and a compound carries its elements' errors in proportion.", "Without spin–orbit coupling, which lowers free atoms of Tl, Pb, Bi and Po, the cohesive energy is too high.", "A label such as K1 counts that element's sites, in the structure's order.", "The formation energy is relative to bcc K, rhombohedral Bi, hcp Sc (ferromagnetic in r²SCAN+rVV10, unlike the real metal; the moments lower that metal by about 40 meV per Sc atom) and trigonal Te.", "Our list of phases has no other structure of this formula, so none was compared.", "Without spin–orbit coupling, the gap in r²SCAN+rVV10 of a compound of Pb, Bi or Po can be far wider than the real one, as it is in PbTe and Bi₂Te₃.", "With spin–orbit coupling a gap in r²SCAN+rVV10 is usually too narrow, so it needn't be nearer the real one than the gap without."], "values": {"formation_energy_eV_per_atom": -1.099, "energy_above_hull_meV_per_atom": 8, "cohesive_energy_eV_per_atom": 3.43, "band_gap_eV": 1.75, "gap_is_direct": false, "least_direct_gap_eV": 1.87, "density_g_per_cm3": 5.1, "volume_Å3_per_atom": 34.27, "magnetic_order": "none", "formation_energy_with_spin_orbit_eV_per_atom": -1.061, "band_gap_with_spin_orbit_eV": 1.17, "least_direct_gap_with_spin_orbit_eV": 1.17, "dimensions_of_bonding": 3, "is_polar": false, "nearest_neighbours_Å": {"Sc–Te": 2.97, "Bi–Te": 3.12, "K–Te": 3.43}, "neighbours": {"K1": "6 Te at 3.55 Å [KTe₆ octahedron, angles 77 to 103°]", "K2": "6 Te at 3.43 Å [KTe₆ octahedron, angles 76 to 104°]", "Bi": "6 Te at 3.12 Å [BiTe₆ octahedron, angles 84 to 96°]", "Sc": "6 Te (2 at 2.97 and 4 at 2.99 Å) [ScTe₆ octahedron, angles 85 to 95°]", "Te1": "1 Sc at 2.97 Å, 2 Bi at 3.12 Å and 3 K (2 at 3.43 and 1 at 3.55 Å)", "Te2": "2 Sc at 2.99 Å, 1 Bi at 3.12 Å and 3 K (1 at 3.43 and 2 at 3.55 Å)"}, "lowest_mixture_of_other_formulas": [{"formula": "KBiTe2", "space_group": "R-3m", "share_of_atoms": 0.5, "formation_energy_eV_per_atom": -0.729, "structure_is_by_analogy": true}, {"formula": "KScTe2", "space_group": "R-3m", "share_of_atoms": 0.5, "formation_energy_eV_per_atom": -1.485, "structure_is_by_analogy": true}], "energy_above_that_mixture_meV_per_atom": 8}, "structure": {"cell": {"a": 7.704, "b": 4.4, "c": 8.467, "beta": 107.2}, "sites": [["K", "1a", 0, 0, 0], ["K", "1e", 0.5, 0.5, 0], ["Bi", "1f", 0, 0.5, 0.5], ["Sc", "1g", 0.5, 0, 0.5], ["Te", "2m", 0.252, 0, 0.7097], ["Te", "2n", 0.2792, 0.5, 0.2975]], "relaxed_in": "r²SCAN+rVV10", "before_relaxation": {"source": "a calculated one from the Alexandria database", "space_group": "P2/m", "cell": {"a": 7.796, "b": 4.436, "c": 8.601, "beta": 107.02}, "sites": [["K", "1a", 0, 0, 0], ["K", "1e", 0.5, 0.5, 0], ["Bi", "1f", 0, 0.5, 0.5], ["Sc", "1g", 0.5, 0, 0.5], ["Te", "2m", 0.2525, 0, 0.7065], ["Te", "2n", 0.2812, 0.5, 0.3007]]}}, "notes_on_the_results": {"notes": ["Through its 6 Te, Bi shares edges with 2 Bi and 4 Sc. Through its 6 Te, Sc shares edges with 4 Bi and 2 Sc. That count leaves out K.", "No moments survive from a start with parallel spins.", "The band gap is indirect, from the zone-boundary point k = (0.5, 0, 0) to Γ. The least direct gap lies at the zone-boundary point k = (0.5, 0, 0). Here k is in the reciprocal axes of the conventional cell."], "on_the_method": {"known_error": "On compounds with a large volume per atom in our tests, it missed measured formation enthalpies by 0.06 eV per atom and volumes by 1.7% on average. Its competing phases and elements may have used any of our builds. Put on one zero, their energies agreed within 0.13 meV per atom in nine of ten, but about one magnetic run in fifty ended in another state."}}, "run_times": {"relaxation_and_ground_state": ["The learned potential PET-MAD, first guess at the structure, which DFT may not use (8 atoms): 19 s on 4 vCPUs (Intel Xeon).", "r²SCAN+rVV10 single point, 3 runs (8 atoms): from 10 s (24 k-points) to 25 s (140 k-points) on 4 vCPUs (Intel Xeon), summing to 54 s.", "r²SCAN+rVV10 relaxation (8 atoms, 32 k-points, 5 steps): 23 s on 4 vCPUs (Intel Xeon).", "r²SCAN+rVV10 single point with band energies (8 atoms, 36 k-points, bands at 97 k-points): 11 s on 16 vCPUs (Intel Xeon).", "r²SCAN+rVV10 single point with band energies, 2 runs (8 atoms, 36 k-points): 12 s (bands at 11 k-points) and 16 s (bands at 29 k-points) on 4 vCPUs (Intel Xeon).", "r²SCAN+rVV10+SOC single point with band energies, 2 runs (8 atoms, 24 k-points): 6 s (bands at 13 k-points) and 6 s (with a search for the band edges over many further k-points) on 16 vCPUs (AMD EPYC).", "Together these used 14 vCPU-minutes."]}}